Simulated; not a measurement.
{"formula": "EuRu(PO4)2", "space_group": "C2/m", "property": "Mössbauer parameters", "of": {"nucleus": "151Eu"}, "method": {"name": "r²SCAN", "program": "dft", "known_error": "In our tests its isomer shifts missed 26 measured ones by 1.3 mm/s on average, of a range of 14."}, "notes": ["The parameters are for atoms at rest. Velocities are for the γ ray of 21.54 keV. The coupling is eQVzz, for the ground level's tabulated quadrupole moment Q of +903 mb (Stone, IAEA, INDC(NDS)-0833, 2021).", "The isomer shift is against EuF₃, from the density at the nucleus by a straight line that is fitted to the measured shifts of 26 sites. It spreads the shifts of Eu(II) about half as widely again as they are measured. For Eu(III) it has held only in oxides and a fluoride. Beside Cl and Br, r²SCAN left that ion partly divalent, and its shift 4 mm/s too low. We haven't compared this nucleus's calculated couplings with measured ones.", "Spin–orbit coupling is left out, which can move the gradients at and beside Eu. In our tests it moved some heavy elements' by next to nothing, and Bi's in Bi₂Se₃ by over half.", "The gradients are those of the magnetic state, whose order, uneven filling of the orbitals or slight distortion can give a site a gradient or an asymmetry that the structure's symmetry forbids.", "In a metal, Eu that is really trivalent or of intermediate valence can come out too nearly divalent, with a shift that is several mm/s too low.", "The remaining notes are on the crystal's structure and ground state.", "r²SCAN can make the volume of a compound of divalent Eu 5% too small. It also binds trivalent Eu too weakly, by about 0.6 eV for each Eu atom beyond its usual error, in our test against measurement.", "r²SCAN can give a metal moments that are too large, or that the real one lacks, and can choose the wrong order."], "caution": "The crystal's structure or ground state is in some doubt; see the notes after the results.", "structure": {"cell": {"a": 7.911, "b": 5.251, "c": 7.205, "beta": 93.65}, "sites": [["Eu", "2a", 0, 0, 0], ["Ru", "2c", 0, 0, 0.5], ["P", "4i", 0.3686, 0, 0.7196], ["O", "4i", 0.2456, 0, 0.5473], ["O", "4i", 0.2956, 0, 0.9093], ["O", "8j", 0.0195, 0.2564, 0.2893]], "relaxed_in": "r²SCAN", "starting_structure": "a calculated one from the Open Quantum Materials Database"}, "values": {"sites": {"Eu": {"isomer_shift_mm_per_s": -7.2, "quadrupole_coupling_mm_per_s": null}}}, "ground_state": {"method": "r²SCAN", "program": "dft", "energy_above_hull_meV_per_atom": 12, "magnetic_order": "antiferromagnetic", "kind_of_order_is_decided_in_this_method": false}, "notes_on_the_results": {"notes": ["At Eu the calculation gives a quadrupole coupling eQVzz of −27.08 mm/s, from Vzz = −21.5 at 41° to its shortest bond (to O) and η = 0.50, with Vzz in 10²¹ V/m².", "No quadrupole coupling is given as a value, since the f shell isn't half full, and this calculation can't be relied on for which of its orbitals are filled.", "No hyperfine field is given, since in our tests at Eu and Gd its contact part was 3 to 8 times the whole measured field.", "The remaining notes are on the crystal's structure and ground state.", "Its Eu has a moment of about 6 μB, which marks it as trivalent, or nearly so. The real trivalent ion has no moment in its ground state, since its orbital moment, which is left out here, cancels its spin. r²SCAN also puts its one empty majority-spin 4f level at or just above the Fermi level, which closes any real gap or makes it far too narrow.", "The magnetic order is undecided, since the lowest states are too close to rank with confidence.", "The ground state's Fermi level lies about 0.1 eV below a gap of about 0.3 eV, with 2 holes between them for every 24 atoms. r²SCAN puts europium's filled 4f states too high, which often closes a gap. In that functional the crystal's electrons nearly fill whole bands, so the real one may well be a semiconductor.", "The ground state leaves out spin–orbit coupling, which is strong on Ru, and can change or remove the moments, and with them the order and any gap."]}, "run_times": {"this_property": ["r²SCAN single point with electric field gradients, 2 runs (24 atoms, spin-polarised): 2.7 min (363 k-points) and 6.4 min (648 k-points) on 16 vCPUs (Intel Xeon)."]}}